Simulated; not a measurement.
{"formula": "Cr3Ga4", "space_group": "C2/m", "property": "magnetocrystalline anisotropy and orbital moments", "method": {"name": "r²SCAN with spin–orbit coupling, in the projected form, by second variation, summed by tetrahedra, without the spins' canting", "program": "dft", "known_error": "On 20 ferromagnetic metals in our tests, given their measured structures and orders, it had the measured easy direction for 16 and the anisotropy constant within a factor of two for 10, but another order can reverse its sign. r²SCAN has no unique form for spins that can tilt. On 60 random magnets with small cells, in the DFT code but with smearing, older PAW data and coarser k-meshes, the spin–orbit part in its multicollinear form, which we trust less, differed from the projected form's by a median of 21%, and had the other sign for 6."}, "notes": ["These values belong to the calculated collinear order, which may well not be the real one, and another order would have others.", "The anisotropy is for 0 K, and includes the dipolar energy. We haven't tested the orbital moments against measurements.", "The remaining notes are on the crystal's structure and ground state.", "r²SCAN puts the magnetic metals Cr, Fe and Co too low in energy beside many of their compounds, so one that has been made can seem unstable, most of all where that element is among its competing phases.", "r²SCAN can give a metal moments that are too large, or that the real one lacks, and can choose the wrong order.", "r²SCAN's large moments on Cr made several metals' volumes over 5% too large in our tests."], "caution": "The crystal's structure or ground state is in some doubt; see the notes after the results.", "values": {"anisotropy_constant_MJ_per_m3": 0.011, "anisotropy_energy_meV_per_magnetic_atom": 0.0026, "easy_axis": "[0.95 0 1]", "hard_axis": "[−0.54 0 1]", "direction_is_clear_of_the_k_point_error": false, "orbital_moments_μB": {"spins along [0.95 0 1]": {"Cr1": -0.014, "Cr2": -0.012, "Cr3": -0.013, "Cr4": -0.013}, "spins along b": {"Cr1": -0.016, "Cr2": -0.014, "Cr3": -0.015, "Cr4": -0.013}}}, "structure": {"cell": {"a": 10.493, "b": 7.911, "c": 8.192, "beta": 106.8}, "sites": [["Cr", "2a", 0, 0, 0], ["Cr", "4i", 0.2344, 0, 0.6443], ["Cr", "4i", 0.5073, 0, 0.6925], ["Cr", "8j", 0.1373, 0.2014, 0.8401], ["Ga", "4i", 0.0494, 0, 0.3497], ["Ga", "4i", 0.2572, 0, 0.1025], ["Ga", "8j", 0.1077, 0.2853, 0.1488], ["Ga", "8j", 0.1408, 0.2989, 0.5335]], "relaxed_in": "r²SCAN", "starting_structure": "a measured one from the Crystallography Open Database"}, "ground_state": {"method": "r²SCAN", "program": "dft", "energy_above_hull_meV_per_atom": 49, "magnetic_order": "antiferromagnetic"}, "notes_on_the_results": {"notes": ["In the calculated order, spins are opposed in all of the Cr2–Cr4 pairs at 2.66 Å and in all of the Cr1–Cr4 pairs at 2.72 Å. An element's sites are numbered as they come in the structure. The real crystal's pattern can be another.", "Spin–orbit coupling is added to the collinear state by second variation. In r²SCAN the spin moments within atomic spheres are Cr1 ±2.88, Cr2 ±2.92, Cr3 ±3.07, Cr4 ±3.07, Ga1 ±0.07 μB.", "The easiest direction comes out as [0.95 0 1]. Spins along b cost 0.0026 meV per magnetic atom more, and along [−0.54 0 1], the hardest, 0.0621. The barrier between the first two is K = 0.0114 MJ/m³, to within about 0.0060 from the k-points and how they are summed. K is too near its error, so which direction is easier isn't settled.", "In meV per magnetic atom, the energy along b less that along [0.95 0 1] is made of −0.0045 from spin–orbit coupling in second variation with smearing, +0.0001 from removing the smearing and +0.0069 from the dipolar fields between the atoms (without a sample's shape). Half the change in each element's spin–orbit energy is Cr −0.0106, Ga +0.0060. That splits what two elements cause together equally between them, and would add up to the first part if second order were exact.", "Orbital moments are means over a site's atoms, projected on orthogonalised (Löwdin) atomic orbitals, in second variation, and positive where parallel to the atom's spin.", "The dipolar part is summed over the spin density of the run without spin–orbit coupling. It leaves out each atom's field on itself, taking an atom to be all the points that lie nearest to it. With touching spheres as the atoms, it would be +0.0085 meV per magnetic atom, in place of +0.0069.", "In its projected form, r²SCAN sees the spin density only along the direction that is being tested, so a tilt of the spins away from that direction has no exchange field. Symmetry lets the spins cant when they lie along some of these directions. The projected form leaves out the energy of that canting, which can exceed the whole anisotropy, and reverse its sign.", "The finest k-mesh has 480 points. The directions' energies are summed on it by tetrahedra, which have no smearing but converge more slowly with the k-mesh. The density, the spin and orbital moments and the elements' shares have a Gaussian smearing of 0.1 eV. The PAW data and the cutoff, of 528 eV, are the defaults of the DFT code.", "The remaining notes are on the crystal's structure and ground state.", "Its volume ends 7% larger than in the measured structure from which it began, which is beyond the usual error."]}, "run_times": {"this_property": ["r²SCAN single point (42 atoms, 60 k-points, spin-polarised): 77 s on 16 vCPUs (Intel Xeon).", "NumPy and SciPy, dipolar sum over the spin density: 33 s on 16 vCPUs (Intel Xeon).", "r²SCAN single point with force-theorem magnetic anisotropy, continued from the converged state (42 atoms, 60 k-points, 480-point k-mesh for the non-self-consistent bands, spin-polarised): 20 min on 16 vCPUs (Intel Xeon).", "Together these used 5.7 vCPU-hours."]}}